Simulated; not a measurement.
{"formula": "Sn3Ge", "space_group": "P-4m2", "property": "electric field gradients and quadrupole couplings", "method": {"name": "r²SCAN", "program": "dft", "known_error": "In our tests on 74 crystals, 83 quadrupole couplings of various elements lay typically 10% from the measured ones, and within 25% four times in five, though small ones can be far off."}, "notes": ["The gradients are for atoms at rest. Vzz is the tensor's principal value of largest size. A coupling is the size of eQVzz/h, for the isotope's tabulated quadrupole moment Q (Stone, IAEA, INDC(NDS)-0833, 2021). A site's number counts its element's sites in the structure's order.", "Spin–orbit coupling is left out, which can move the gradients at and beside Sn. In our tests it moved some heavy elements' by next to nothing, and Bi's in Bi₂Se₃ by over half.", "The remaining notes are on the crystal's structure and ground state.", "r²SCAN puts grey tin, the reference for Sn, about 0.1 eV per atom too far below white tin, the metal (against the real difference in Mehl et al., arXiv:2010.07168). So a metal's formation energy can be about 0.1 eV too high for each Sn atom, as our fit to measured intermetallics also finds, with a wide scatter. That changes its energy above the hull only where elemental Sn is a competing phase."], "caution": "Some of these results are doubtful; see the notes after them.", "structure": {"cell": {"a": 4.486, "c": 6.37}, "sites": [["Sn", "1a", 0, 0, 0], ["Sn", "2g", 0, 0.5, 0.266], ["Ge", "1c", 0.5, 0.5, 0.5]], "relaxed_in": "r²SCAN", "starting_structure": "an ordered model of a disordered alloy, made by putting other elements into a structure from the Materials Project or the Crystallography Open Database and relaxing it with the learned potential PET-OMat"}, "values": {"sites": {"Sn1": {"Vzz_1e21_V_per_m2": 0.34, "asymmetry": 0.0}, "Sn2": {"Vzz_1e21_V_per_m2": -2.73, "asymmetry": 0.74}, "Ge": {"Vzz_1e21_V_per_m2": -0.42, "asymmetry": 0.0, "Vzz_axis": "along c", "isotope": "73Ge", "quadrupole_coupling_size_MHz": 1.98, "highest_NQR_line_MHz": 0.33}}}, "ground_state": {"method": "r²SCAN", "program": "dft", "energy_above_hull_meV_per_atom": 40, "magnetic_order": "none"}, "notes_on_the_results": {"notes": ["By Löwdin's projections, Ge's p orbital along the axis of Vzz holds 0.93 electrons, and the two across it 0.93 each on average. These counts move charge from anions to cations, so they compare only between sites with like neighbours, and to about 0.03 electron. In our tests an imbalance of under 0.2 electron followed the gradient poorly.", "At Sn1 and Sn2, a coarser mesh of k-points may change the gradient by up to a quarter, or by 0.04 × 10²¹ V/m² where it is small."]}, "run_times": {"this_property": ["r²SCAN single point with electric field gradients (4 atoms, 7,776 k-points): 21 s on 16 vCPUs (AMD EPYC).", "r²SCAN single point with electric field gradients (4 atoms, 2,916 k-points): 31 s on 4 vCPUs (AMD EPYC).", "r²SCAN single point (4 atoms, 1,694 k-points): 23 s on 4 vCPUs (AMD EPYC).", "Together these used 9.2 vCPU-minutes."]}}